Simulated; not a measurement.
{"formula": "Mn2Ru4GaGe", "space_group": "R-3m", "property": "electric field gradients and quadrupole couplings", "method": {"name": "r²SCAN", "program": "dft", "known_error": "In our tests on 74 crystals, none a known magnet or with a U, 83 quadrupole couplings lay typically 10% from the measured ones, but small ones can be far off, and in four salts with nearly degenerate d orbitals Fe's Mössbauer splittings were mostly 1.6 to 3 times too large."}, "notes": ["The gradients are for atoms at rest. Vzz is the tensor's principal value of largest size. A coupling is the size of eQVzz/h, for the isotope's tabulated quadrupole moment Q (Stone, IAEA, INDC(NDS)-0833, 2021). A site's number counts its element's sites in the structure's order.", "The gradients are those of the magnetic state, whose order, uneven filling of the orbitals or slight distortion can give a site a gradient or an asymmetry that the structure's symmetry forbids. Where it makes a site's atoms differ, the largest is given. An NQR line leaves out the hyperfine field of that order, which would split it.", "The remaining notes are on the crystal's structure and ground state.", "r²SCAN can give a metal moments that are too large, or that the real one lacks, and can choose the wrong order."], "caution": "Some of these results are doubtful; see the notes after them.", "structure": {"cell": {"a": 4.22, "c": 20.633}, "sites": [["Mn", "6c", 0, 0, 0.2514], ["Ru", "6c", 0, 0, 0.1263], ["Ru", "6c", 0, 0, 0.3761], ["Ga", "3a", 0, 0, 0], ["Ge", "3b", 0, 0, 0.5]], "relaxed_in": "r²SCAN", "starting_structure": "a calculated one, made by putting other elements into a structure from the Materials Project or the Crystallography Open Database and relaxing it with the learned potential PET-OMat"}, "values": {"sites": {"Mn": {"Vzz_1e21_V_per_m2": -0.22, "asymmetry": 0.0, "isotope": "55Mn", "quadrupole_coupling_size_MHz": 1.8, "highest_NQR_line_MHz": 0.539}, "Ru1": {"Vzz_1e21_V_per_m2": -0.44, "asymmetry": 0.0, "isotope": "101Ru", "quadrupole_coupling_size_MHz": 4.93, "highest_NQR_line_MHz": 1.48}, "Ru2": {"Vzz_1e21_V_per_m2": -0.03}, "Ga": {"Vzz_1e21_V_per_m2": 0.4, "asymmetry": 0.0, "Vzz_axis": "along c (towards a neighbouring Ru)", "isotope": "69Ga", "quadrupole_coupling_size_MHz": 1.64, "highest_NQR_line_MHz": 0.818}, "Ge": {"Vzz_1e21_V_per_m2": -0.5, "asymmetry": 0.0, "isotope": "73Ge", "quadrupole_coupling_size_MHz": 2.37, "highest_NQR_line_MHz": 0.396}}}, "ground_state": {"method": "r²SCAN", "program": "dft", "energy_above_hull_meV_per_atom": 0, "magnetic_order": "antiferromagnetic"}, "notes_on_the_results": {"notes": ["By Löwdin's projections, Ga's p orbital along the axis of Vzz holds 0.85 electrons, and the two across it 0.85 each on average. These counts move charge from anions to cations, so they compare only between sites with like neighbours, and to about 0.03 electron. In our tests an imbalance of under 0.2 electron followed the gradient poorly.", "At Mn, Ru1, Ru2 and Ge, a coarser mesh of k-points may change the gradient by up to a quarter, or by 0.04 × 10²¹ V/m² where it is small.", "At Ru2 the asymmetry comes out as 0.00, and 101Ru's coupling and highest NQR line as 0.29 and 0.087 MHz. Only Vzz is given as a value, and it shows only that the gradient is near zero, since in a metal so small a one may be mostly the k-mesh's noise."]}, "run_times": {"this_property": ["r²SCAN single point with electric field gradients, 2 runs (8 atoms, spin-polarised): 66 s (2,048 k-points) and 1.9 min (4,000 k-points) on 16 vCPUs (AMD EPYC).", "r²SCAN single point (8 atoms, 864 k-points, spin-polarised): 2.2 min on 4 vCPUs (AMD EPYC).", "Together these used 57 vCPU-minutes."]}}